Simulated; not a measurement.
{"formula": "HfZrNi", "space_group": "Fddd", "property": "orbital make-up of the electronic states", "method": {"name": "r²SCAN, with Löwdin's projections of the states", "program": "our DFT code", "known_error": "In our tests on 61 crystals, our DFT code and VASP agreed within 0.05 eV on a centre and 1 point on a share nine times in ten, but another choice of orbitals often changes a share by 10 to 60% of itself, and typically moves a centre by 0.1 eV, or by 0.3 for an early metal's d and 0.7 for a metal's p."}, "notes": ["Our DFT code projects the states on free atoms' orbitals, made orthogonal by Löwdin's method, and our own script averages over energy, so counts and shares are approximate.", "A shell's centre is the mean energy of the middle 80% of its filled states, over all its element's atoms, and its marks are the means around their 10% and 90% points. Its count includes its share of the bonds, so a formally empty shell has one too.", "Energies are from the Fermi level, and states are counted down to −12 eV, or −17 for Hf 5d and Zr 4d. A shell may have gaps between its marks, so its centre is a mean and needn't be a level. Weight in a distant band can pull a mark far out, and the centre too.", "Densities of states are of both spins, and are converged to about 5%, except beside narrow peaks and in dips. Those at the Fermi level are averaged over about 0.1 eV, so beside a steep edge they take in its tail.", "The rest of the states lies in shells that aren't named, such as most elements' outer s, or in no orbital, as between the atoms. Most metals' empty p shells aren't projected on, so their neighbours' counts and shares take in part of that weight.", "These states are calculated without spin–orbit coupling, which would split Hf 5d."], "values": {"filled_shells": {"Hf 5d": {"electrons_per_atom": 3.1, "centre_eV": -1.79, "lower_mark_eV": -3.7, "upper_mark_eV": -0.3}, "Zr 4d": {"electrons_per_atom": 3.2, "centre_eV": -1.61, "lower_mark_eV": -3.8, "upper_mark_eV": -0.3}, "Ni 3d": {"electrons_per_atom": 8.8, "centre_eV": -2.36, "lower_mark_eV": -3.3, "upper_mark_eV": -1.2}}, "states_at_the_fermi_level_per_eV_per_atom": 1.0, "mean_states_per_eV_per_atom_in_ranges_from_the_fermi_level": {"−1.5 to 0 eV": 1.07, "−0.3 to 0 eV": 1.12, "0 to 0.3 eV": 0.95, "0 to 1.5 eV": 0.97}, "shares_at_the_fermi_level_percent": {"Hf 5d": 35, "Zr 4d": 34, "Ni 3d": 15, "the rest": 15}, "states_at_the_fermi_level_per_eV_per_atom_of_its_element": {"Hf 5d": 1.06, "Zr 4d": 1.03, "Ni 3d": 0.46}}, "structure": {"origin_choice": 2, "cell": {"a": 5.028, "b": 8.972, "c": 19.128}, "sites": [["Hf", "16g", 0.125, 0.125, 0.0458], ["Zr", "16f", 0.125, 0.4585, 0.125], ["Ni", "16g", 0.125, 0.125, 0.4995]], "relaxed_in": "r²SCAN", "starting_structure": "a calculated one from the Alexandria database"}, "ground_state": {"method": "r²SCAN", "program": "our DFT code", "energy_above_hull_meV_per_atom": 24, "magnetic_order": "none"}, "notes_on_the_results": {"notes": ["Within 1.5 eV of the Fermi level the density of states, per eV and atom and averaged over about 0.1 eV, is highest (1.35) at −0.50 eV. Within 1.5 eV of the Fermi level it is lowest (0.79) at +0.40 eV.", "The remaining notes are on the crystal's structure and ground state.", "Another structure of this formula, one from Alexandria in space group Fmmm, lies 6 meV per atom below the crystal."]}, "run_times": {"this_property": ["Our DFT code, r²SCAN single point with density of states (12 atoms, 8×8×8 k-mesh, 15×15×15 k-mesh for the density of states): 1.8 min on 16 vCPUs (Intel Xeon)."]}}